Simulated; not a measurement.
{"formula": "Ca2RhAg3", "space_group": "R-3m", "property": "optical response and colour of a metal", "method": {"name": "r²SCAN", "program": "dft", "known_error": "In our tests on 21 metals, its reflectance near 633 nm missed the measured one by 4 percentage points in the median, but by 19 to 28 in copper, TiN and AuAl₂, and in an earlier test by 38 in VN."}, "notes": ["The spectrum is that of independent particles, without local fields or spin–orbit coupling. The free electrons' damping isn't calculated, but taken as 0.1 eV. The transitions between bands are smeared by 0.1 eV, and their lifetimes, which would smooth peaks and dips, are left out.", "A reflectance is a flat surface's at normal incidence, and the colour is that of its mirror reflection in daylight. They and ε are means over polarisations. The film is free-standing and has that mean ε, and the sunlight is AM1.5G. The sphere is far smaller than the wavelength, and a value for a range is a mean over photon energy.", "r²SCAN puts the filled d bands of Ag too high, so any transitions from them begin too low, in a true metal by some tenths of an eV.", "The lowest plasmon is taken as the first energy at which ε₁ rises through zero with an ε₂ under 2, or under 5 if that zero is sharp. The strongest peak of energy loss can lie far higher. Over 8 eV ε₁ often grazes zero, so the plasmon can be many eV wide, and another zero could have counted. Its energy hasn't been tested against measurement."], "structure": {"cell": {"a": 5.505, "c": 14.012}, "sites": [["Ca", "6c", 0, 0, 0.3715], ["Rh", "3a", 0, 0, 0], ["Ag", "9d", 0.5, 0, 0.5]], "relaxed_in": "r²SCAN", "starting_structure": "a guess, made by putting other elements into another crystal's structure, and relaxing or resizing it with learned potentials"}, "values": {"unscreened_plasma_energy_of_free_electrons_eV": 4.47, "least_unscreened_plasma_energy_over_polarisations_eV": 4.41, "polarisation_of_plasmon_and_onset": "none, as they are those of the mean ε", "lowest_plasmon_eV": 8.87, "interband_onset_eV": null, "reflectance_percent": {"450 nm": 65, "550 nm": 66, "633 nm": 62, "650 nm": 61}, "permittivity_at_633_nm": {"ε1": -6.6, "ε2": 22}, "interband_ε2": {"0.5 eV": 43, "0.75 eV": 51, "1 eV": 30, "1.25 eV": 19, "1.5 eV": 25, "2 eV": 22, "3 eV": 5.9, "5 eV": 3.3}, "plasmonic_quality_−ε1/ε2_at_633_nm": 0.3, "colour_CIELAB": {"L*": 85, "a*": -3, "b*": 0, "C*": 3}, "sunlight_absorbed_by_an_opaque_piece_percent": 36, "daylight_through_a_10_nm_film_percent": 23, "width_of_hyperbolic_range_eV": 0.0, "absorption_of_a_small_sphere_in_water_um2_per_um3": {"400 to 700 nm": 21, "700 to 1350 nm": 5.8}, "mean_interband_ε2_from_800_to_2500_nm": 33}, "ground_state": {"method": "r²SCAN", "program": "dft", "energy_above_hull_meV_per_atom": 28, "magnetic_order": "none"}, "notes_on_the_results": {"notes": ["The free electrons' plasma energy is 4.47 eV (4.5 across c and 4.4 along c). The mean ε₁ first rises through zero at 1.41 eV, but with an ε₂ of 23 that is too damped to count as a plasmon. The lowest zero that is sharp, or has little loss, is the plasmon at 8.87 eV. By axis, the lowest plasmons are: none under 8 eV (a zero at 1.42 eV is too damped) across c and 4.53 eV (a zero at 0.63 eV is too damped) along c.", "Up to 8 eV, the mean ε₂ of the transitions between bands has local peaks of 51 at 0.7 eV and 24 at 1.6 eV. It is already over 1 at 0.3 eV, the lowest energy that is looked at, so no onset is given. A clear window, in which it stays under 1 just above the plasmon, is looked for only where the plasmon lies under 5 eV.", "At 633 nm, depending on the polarisation, it reflects 60% across c and 65% along c, a contrast of 4 points by the unrounded values.", "Between 0.5 and 5 eV, a small sphere of it in water absorbs with its most prominent peak at 4.04 eV, where its cross-section for each volume is 115 μm² per μm³ and ε is −2.4 + 2.2i. The sphere's plasmon needs ε₁ near −3.5 and a small ε₂.", "From 4.54 eV to 5.93 eV, ε₁ is negative for one polarisation and positive for another, and that is the widest of several such stretches. But to count as hyperbolic it has to be larger in size than ε₂ in both, and no such range is 0.05 eV wide. Within that stretch it comes nearest at 5.27 eV, where ε is −0.91 + 2.8i across c and 0.89 + 2.8i along c."]}, "run_times": {"this_property": ["r²SCAN single point with independent-particle optics (6 atoms, 8×8×8 k-mesh, 99 bands, k·p interpolation between the k-points): 71 s on 4 vCPUs (AMD EPYC)."]}}